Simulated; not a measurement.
{"series": "infrared bands: on several surfaces: SiCl₄ binds at X–H and loses Cl as HCl", "what_changes": "the surface", "about": "These values are gathered from the members' own records, and the series may have further members that aren't given here. A pair of members is compared in the methods that have both. The methods disagree on it if two put it in opposite orders, each by more than any stated margin, and it's otherwise too close to tell if one is within that margin. Signs are counted likewise. A percentage is null where the mean size is within the margin. Agreement between methods doesn't show that they're right.", "quantities": [{"quantity": "the harmonic wavenumber of the highest heavy-atom stretch of Hal on M, after the step, in cm⁻¹", "methods_and_checks": [{"for": ["Si(100)-(2×1), with one H on each dimer atom"], "about": "Plane-wave PAW DFT on slabs in VASP 6.6.1, with each method's force constants at its own minimum, for the atoms around the named group alone. In the quantity's name, M stands for an added group's central atom, A for one of the face's own atoms other than C, N, O or a chalcogen, and Hal for a halogen. A mean is over r²SCAN+rVV10's modes of that motion, by our code's assignment, whatever their phase or intensity, so neither it nor a highest mode need be where a member's band peaks. The other methods' modes are matched to those. Anharmonicity, which these values lack, lowers a stretch of H by about 4%, or more if it's hydrogen-bonded. Against 31 measured bands of groups on semiconductors, r²SCAN+rVV10's wavenumbers (with anharmonicity for stretches of H, and otherwise harmonic) are a median 0.6% off, or 12 cm⁻¹, with 12 too high. 30 are within 6%, and the worst is 7% off. Of 23 differences of 20 cm⁻¹ or more between like bands, 23 have the right sign, and their median error is 30%. That passed our marks, which were a median of 2.5%, nine in ten within 6%, four signs in five, and differences to 50%."}, {"for": ["amorphous SiO₂ with 4.1 OH per nm²", "hydroxylated α-Al₂O₃(0001), with 15.3 bridging OH per nm²", "β-Si₃N₄(0001) with 6.0 NH₂ and 6.0 NH per nm²"], "about": "Plane-wave PAW DFT on slabs in VASP 6.6.1, with each method's force constants at its own minimum, for the atoms around the named group alone. In the quantity's name, M stands for an added group's central atom, A for one of the face's own atoms other than C, N, O or a chalcogen, and Hal for a halogen. A mean is over r²SCAN+rVV10's modes of that motion, by our code's assignment, whatever their phase or intensity, so neither it nor a highest mode need be where a member's band peaks. The other methods' modes are matched to those. Anharmonicity, which these values lack, lowers a stretch of H by about 4%, or more if it's hydrogen-bonded. Against 27 measured bands of groups on oxides and nitrides, mostly as powders or films, r²SCAN+rVV10's wavenumbers (with anharmonicity for stretches of H, and otherwise harmonic) are a median 1.5% off, or 27 cm⁻¹, with 11 too high. 25 are within 6%, and the worst is 9% off. Of 24 differences of 20 cm⁻¹ or more between like bands, 19 have the right sign, and their median error is 60%. 2 more measured bands couldn't be matched with a calculated one. 1 hadn't finished, and couldn't turn the verdict. That missed our marks, which were a median of 2.5%, nine in ten within 6%, four signs in five, and differences to 50%."}], "members": [{"member": "Si(100)-(2×1), with one H on each dimer atom", "note": "Here it's the highest heavy-atom stretch of Cl on Si.", "r²SCAN+rVV10": 570.0, "rev-vdW-DF2": 547.0, "PBEsol": 559.0}, {"member": "amorphous SiO₂ with 4.1 OH per nm²", "note": "Here it's the highest heavy-atom stretch of Cl on Si.", "r²SCAN+rVV10": 632.0, "rev-vdW-DF2": 611.0, "PBEsol": 625.0}, {"member": "hydroxylated α-Al₂O₃(0001), with 15.3 bridging OH per nm²", "note": "Here it's the highest heavy-atom stretch of Cl on Si.", "r²SCAN+rVV10": 537.0, "rev-vdW-DF2": 525.0, "PBEsol": 538.0}, {"member": "β-Si₃N₄(0001) with 6.0 NH₂ and 6.0 NH per nm²", "note": "Here it's the highest heavy-atom stretch of Cl on Si.", "r²SCAN+rVV10": 572.0, "rev-vdW-DF2": 553.0, "PBEsol": 564.0}], "agreement": {"margin": 10.0, "all methods": {"on_each_member's_sign": {"agree": 4, "disagree": 0}, "on_each_pair's_order": {"agree": 5, "disagree": 0, "too_close_to_tell": 1}}, "rev-vdW-DF2 against r²SCAN+rVV10": {"on_each_member's_sign": {"agree": 4, "disagree": 0}, "on_each_pair's_order": {"agree": 5, "disagree": 0, "too_close_to_tell": 1}, "mean_difference": -18.8, "mean_absolute_difference_as_percent_of_the_mean_size": 3.2, "mean_absolute_difference_in_changes_between_members_as_percent_of_their_mean_size": 12.2}, "PBEsol against r²SCAN+rVV10": {"on_each_member's_sign": {"agree": 4, "disagree": 0}, "on_each_pair's_order": {"agree": 5, "disagree": 0, "too_close_to_tell": 1}, "mean_difference": -6.25, "mean_absolute_difference_as_percent_of_the_mean_size": 1.2, "mean_absolute_difference_in_changes_between_members_as_percent_of_their_mean_size": 12.9}}}, {"quantity": "the harmonic wavenumber of the highest heavy-atom stretch of O on A and M, after the step, in cm⁻¹", "methods_and_checks": ["Plane-wave PAW DFT on slabs in VASP 6.6.1, with each method's force constants at its own minimum, for the atoms around the named group alone. In the quantity's name, M stands for an added group's central atom, A for one of the face's own atoms other than C, N, O or a chalcogen, and Hal for a halogen. A mean is over r²SCAN+rVV10's modes of that motion, by our code's assignment, whatever their phase or intensity, so neither it nor a highest mode need be where a member's band peaks. The other methods' modes are matched to those. Anharmonicity, which these values lack, lowers a stretch of H by about 4%, or more if it's hydrogen-bonded. Against 27 measured bands of groups on oxides and nitrides, mostly as powders or films, r²SCAN+rVV10's wavenumbers (with anharmonicity for stretches of H, and otherwise harmonic) are a median 1.5% off, or 27 cm⁻¹, with 11 too high. 25 are within 6%, and the worst is 9% off. Of 24 differences of 20 cm⁻¹ or more between like bands, 19 have the right sign, and their median error is 60%. 2 more measured bands couldn't be matched with a calculated one. 1 hadn't finished, and couldn't turn the verdict. That missed our marks, which were a median of 2.5%, nine in ten within 6%, four signs in five, and differences to 50%."], "members": [{"member": "amorphous SiO₂ with 4.1 OH per nm²", "note": "Here it's the highest heavy-atom stretch of O on two Si.", "r²SCAN+rVV10": 1162.0, "rev-vdW-DF2": 1119.0, "PBEsol": 1126.0}, {"member": "hydroxylated monoclinic HfO₂(-111), with 2.3 terminal OH and 2.3 bridging OH per nm²", "note": "Here it's the highest heavy-atom stretch of O on Hf and Si.", "r²SCAN+rVV10": 911.0, "rev-vdW-DF2": 879.0, "PBEsol": 886.0}], "agreement": {"margin": 10.0, "all methods": {"on_each_member's_sign": {"agree": 2, "disagree": 0}, "on_each_pair's_order": {"agree": 1, "disagree": 0}}, "rev-vdW-DF2 against r²SCAN+rVV10": {"on_each_member's_sign": {"agree": 2, "disagree": 0}, "on_each_pair's_order": {"agree": 1, "disagree": 0}, "mean_difference": -37.5, "mean_absolute_difference_as_percent_of_the_mean_size": 3.6, "mean_absolute_difference_in_changes_between_members_as_percent_of_their_mean_size": 4.4}, "PBEsol against r²SCAN+rVV10": {"on_each_member's_sign": {"agree": 2, "disagree": 0}, "on_each_pair's_order": {"agree": 1, "disagree": 0}, "mean_difference": -30.5, "mean_absolute_difference_as_percent_of_the_mean_size": 2.9, "mean_absolute_difference_in_changes_between_members_as_percent_of_their_mean_size": 4.4}}}]}